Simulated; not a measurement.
{"formula": "Cu2TiSe3", "space_group": "C2/m", "property": "self-trapping of a carrier as a small polaron", "of": {"carrier": "electron"}, "method": {"name": "r²SCAN supercell at one k-point, searched from several distortions in PBEsol, with the carrier's self-interaction avoided by taking its energy from an orbital of the distorted, neutral cell and its forces from a run with a twentieth of it", "program": "VASP 6.6.1, with our DFT code for the permittivities", "known_error": "In 34 cases in oxides and halides, of which only three were free holes, it agreed with measurement on whether a carrier traps itself."}, "notes": ["A starting distortion around a single atom was calculated for Ti and Cu, and for no other element.", "Only a few of the crystal's bonds and sites were distorted, so a trap elsewhere isn't ruled out.", "The remaining notes are on the crystal's structure and ground state.", "r²SCAN puts Cu's and Ag's filled d levels too high, so such a compound's gap is typically 0.6 to 1.1 eV too narrow, and can close."], "values": {"trapping_energy_eV": 0.0}, "structure": {"cell": {"a": 18.724, "b": 3.758, "c": 6.691, "beta": 95.09}, "sites": [["Cu", "4i", 0.0418, 0, 0.1635], ["Cu", "4i", 0.2898, 0, 0.5626], ["Ti", "4i", 0.3532, 0, 0.9427], ["Se", "4i", 0.0901, 0, 0.8431], ["Se", "4i", 0.2448, 0, 0.2107], ["Se", "4i", 0.4172, 0, 0.6409]], "relaxed_in": "r²SCAN", "starting_structure": "a calculated one, made by putting other elements into a structure from the Materials Project or the Crystallography Open Database and relaxing it with the learned potential PET-OMat"}, "ground_state": {"method": "r²SCAN", "program": "our DFT code", "energy_above_hull_meV_per_atom": 0, "magnetic_order": "none"}, "notes_on_the_results": {"notes": ["The supercell has 48 atoms, and its images lie 10.1 Å apart. In that cell, at one mean-value k-point, away from Γ, VASP relaxed four starting distortions with PBEsol, in which none bound the electron, and then the likeliest of them with r²SCAN. In r²SCAN, at that k-point, the undistorted cell's lowest empty orbital is 75% on Ti, 16% on Cu and 9% on Se, counting only what lies within spheres about the atoms, which would miss much of it if it is s-like.", "No self-trapped electron was found. From the likeliest starting structure it spread too far to count as localised in both functionals, even when the forces that it exerts on the atoms were artificially increased. So the trapping energy is given as 0. A large polaron, wider than the cell, isn't ruled out."]}, "run_times": {"this_property": ["Our DFT code, r²SCAN single point (12 atoms, 36 k-points): 9 s on 4 vCPUs (Intel Xeon).", "Our DFT code, r²SCAN DFPT permittivity and Born charges with their ground state (12 atoms, 36 k-points): 3.6 min on 16 vCPUs (AMD EPYC).", "Our DFT code, r²SCAN DFPT Γ-point phonons with their ground state (12 atoms, 36 k-points): 16 min on 16 vCPUs (AMD EPYC)."]}}